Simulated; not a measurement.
{"formula": "Ag2ICl", "space_group": "I-42d", "property": "band gap", "method": {"name": "HSE06, without phonons or spin–orbit coupling, but for the values that name the coupling", "program": "dft", "known_error": "In our tests on 80 compounds of Cu or Ag, HSE06 missed the measured gap by 0.35 eV on average, and was usually too narrow."}, "notes": ["The change that spin–orbit coupling makes to the gap is from HSE06 made self-consistent with it."], "structure": {"cell": {"a": 6.05, "c": 13.096}, "sites": [["Ag", "8d", 0.2828, 0.25, 0.125], ["I", "4a", 0, 0, 0], ["Cl", "4b", 0, 0, 0.5]], "relaxed_in": "r²SCAN+rVV10", "starting_structure": "a calculated one from the Open Quantum Materials Database"}, "values": {"band_gap_eV": 2.53, "gap_type": "direct", "valence_top_at": "Γ", "conduction_bottom_at": "Γ", "least_direct_gap_eV": 2.53, "band_gap_with_spin_orbit_eV": 2.38, "least_direct_gap_with_spin_orbit_eV": 2.38}, "ground_state": {"method": "r²SCAN+rVV10", "program": "dft", "energy_above_hull_meV_per_atom": 58, "band_gap_eV": 1.63, "band_gap_with_spin_orbit_eV": 1.53, "magnetic_order": "none"}, "run_times": {"this_property": ["HSE06 single point with band energies (8 atoms, 75 k-points, bands at 2 k-points): 29 s on 16 vCPUs (Intel Xeon).", "HSE06 single point (8 atoms, 16 k-points): 5 s on 16 vCPUs (AMD EPYC).", "HSE06+SOC single point (8 atoms, 16 k-points): 62 s on 16 vCPUs (Intel Xeon).", "Together these used 26 vCPU-minutes."]}}